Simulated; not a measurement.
{"formula": "Ag4Al7", "space_group": "P1", "property": "relaxed structure and formation energy", "method": {"name": "r²SCAN", "program": "dft", "known_error": "On alloys and other crystals with few anions or none in our tests, it missed measured formation enthalpies by 0.05 eV per atom and volumes by 1.5% on average. Its competing phases and elements may have used any of our builds. Put on one zero, their energies agreed within 0.13 meV per atom in nine of ten, but about one magnetic run in fifty ended in another state."}, "notes": ["A learned potential took the relaxation's first steps, and DFT finished it. No distortion of lower symmetry was looked for, except any that an order of spins or orbitals brings, so the crystal may be unstable against one.", "The hull is built from a list of measured and predicted phases of these elements, in the same method. Most of those were relaxed by a learned potential and then loosely by DFT, which in a few left the potential's cell as it was.", "In our tests the cohesive energies of 22 transition metals missed by 0.4 eV per atom on average, and a compound carries its elements' errors in proportion.", "The states at the Fermi level are averaged over about 0.1 eV.", "A label such as Ag1 counts that element's sites, in the structure's order.", "The formation energy is relative to fcc Ag and fcc Al."], "values": {"formation_energy_eV_per_atom": 0.024, "energy_above_hull_meV_per_atom": 56, "cohesive_energy_eV_per_atom": 3.3, "band_gap_eV": 0.0, "states_at_fermi_level_per_eV_per_atom": 0.3, "unenhanced_sommerfeld_coefficient_mJ_per_K2_per_mol_of_atoms": 0.71, "density_g_per_cm3": 5.7, "volume_Å3_per_atom": 16.44, "magnetic_order": "none", "dimensions_of_bonding": 3, "is_polar": true, "nearest_neighbours_Å": {"Ag–Al": 2.76, "Al–Al": 2.78}, "neighbours": {"Ag1": "7 Al at 2.79 to 2.90 Å and 5 Ag at 2.85 to 2.96 Å [cuboctahedron]", "Ag2": "11 Al at 2.76 to 2.91 Å and 1 Ag at 2.88 Å [cuboctahedron]", "Ag3 and Ag4": "8 Al at 2.78 to 2.95 Å and 4 Ag at 2.85 to 2.96 Å [cuboctahedron]", "Al1": "6 Ag at 2.79 to 2.86 Å and 6 Al at 2.85 to 2.91 Å [cuboctahedron]", "Al2 and Al4": "6 Al at 2.80 to 2.92 Å and 6 Ag at 2.78 to 2.95 Å [cuboctahedron]", "Al3": "9 Al at 2.78 to 2.91 Å and 3 Ag (1 at 2.78, 1 at 2.82 and 1 at 2.91 Å) [cuboctahedron]", "Al5": "4 Ag at 2.76 to 2.86 Å and 8 Al at 2.83 to 2.91 Å [cuboctahedron]", "Al6": "8 Al at 2.78 to 2.92 Å and 4 Ag (1 at 2.80, 2 at 2.88 and 1 at 2.91 Å) [cuboctahedron]", "Al7": "5 Ag at 2.78 to 2.88 Å and 7 Al at 2.82 to 2.91 Å [cuboctahedron]"}, "lowest_mixture_of_other_formulas": [{"formula": "AgAl", "space_group": "Pmmn", "share_of_atoms": 0.727, "formation_energy_eV_per_atom": -0.043, "structure_is_from": "Alexandria"}, {"formula": "Al", "share_of_atoms": 0.273}], "energy_above_that_mixture_meV_per_atom": 56}, "structure": {"cell": {"a": 4.915, "b": 5.01, "c": 7.483, "alpha": 89.45, "beta": 84.54, "gamma": 80.31}, "sites": [["Ag", "1a", 0, 0, 0], ["Ag", "1a", 0.0849, 0.8111, 0.633], ["Ag", "1a", 0.4401, 0.1043, 0.1963], ["Ag", "1a", 0.7164, 0.5528, 0.0928], ["Al", "1a", 0.1736, 0.6454, 0.2727], ["Al", "1a", 0.267, 0.4489, 0.912], ["Al", "1a", 0.3541, 0.2781, 0.5524], ["Al", "1a", 0.5386, 0.9045, 0.8223], ["Al", "1a", 0.6335, 0.7325, 0.4587], ["Al", "1a", 0.8087, 0.352, 0.7296], ["Al", "1a", 0.8957, 0.1936, 0.3653]], "relaxed_in": "r²SCAN", "before_relaxation": {"source": "a calculated one from the Alexandria database", "space_group": "P1", "cell": {"a": 4.968, "b": 5.12, "c": 7.479, "alpha": 89.86, "beta": 84.03, "gamma": 80.74}, "sites": [["Ag", "1a", 0, 0, 0], ["Ag", "1a", 0.0864, 0.8112, 0.6316], ["Ag", "1a", 0.4392, 0.1041, 0.1977], ["Ag", "1a", 0.7178, 0.5517, 0.0925], ["Al", "1a", 0.1772, 0.6441, 0.274], ["Al", "1a", 0.2657, 0.4478, 0.9104], ["Al", "1a", 0.3532, 0.278, 0.5531], ["Al", "1a", 0.5408, 0.904, 0.8218], ["Al", "1a", 0.6326, 0.7321, 0.4601], ["Al", "1a", 0.8085, 0.3524, 0.7288], ["Al", "1a", 0.8919, 0.1965, 0.3661]]}}, "notes_on_the_results": {"notes": ["Another structure of this formula, one from Alexandria in space group C2/m, lies 39 meV per atom below the crystal. That structure has a formation energy of −0.015 eV per atom and 16.3 Å³ per atom, and is listed with 11 atoms in its primitive cell. On its own mesh of k-points, that structure's gap is zero in r²SCAN.", "No lower state came from starting with parallel spins."]}, "run_times": {"relaxation_and_ground_state": ["The learned potential PET-MAD, first guess at the structure, which DFT may not use (11 atoms): 20 s on 4 vCPUs (Intel Xeon).", "r²SCAN single point (11 atoms, 60 k-points, spin-polarised): 25 s on 4 vCPUs (Intel Xeon).", "r²SCAN single point, 4 runs (11 atoms): from 8 s (196 k-points, light settings) to 40 s (540 k-points) on 16 vCPUs (Intel Xeon), summing to 83 s.", "r²SCAN relaxation, 2 runs (11 atoms): 10 s (224 k-points, 6 steps) and 59 s (540 k-points, 5 steps) on 16 vCPUs.", "r²SCAN single point with band energies (11 atoms, 240 k-points, bands at 621 k-points): 35 s on 16 vCPUs (Intel Xeon).", "Together these used 53 vCPU-minutes."]}}